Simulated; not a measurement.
{"formula": "Na2PtSe2", "space_group": "Cmc2_1", "property": "phonon spectrum", "method": {"name": "harmonic phonons by finite displacements in r²SCAN", "program": "The DFT code for the forces and phonopy 4.13 for the interpolation, with our own scripts for the force constants and sums", "known_error": "In our tests of r²SCAN on insulators without moments, the highest optical frequency at Γ, without any longitudinal shift, was typically 1.3% from the measured one (91 crystals) and the entropy at 298 K 1.2% (62), with nine in ten within about 6 and 4%, but one soft polar mode was 30% too low."}, "notes": ["The force constants are from frozen waves at 6 distinct wavevectors, on a superlattice that is at least 7 Å across.", "The LO–TO splitting is from Born charges and ε∞ found by perturbation theory with r²SCAN.", "The optical frequencies at Γ are without the shift of the longitudinal modes.", "On a superlattice under 10 Å across the displacements may be off by 5% or more, since it has few of the long waves on which they rest.", "The sums over the modes are given whether or not the crystal survives to each temperature, and leave out anharmonicity and thermal expansion.", "An instability between the calculated wavevectors could be missed, as could a weak one to a uniform strain.", "The Debye temperature is that of a Debye spectrum with the same mean frequency, and can lie far from the usual one, which rests on the sound waves.", "The dispersion's lines are in the reciprocal axes of the conventional cell, and run from Γ up to the wave that doubles the primitive cell. A point with * is interpolated, which is least sure for the lowest branches, and can make a real mode imaginary. At ζ = 0 the longitudinal modes have their shift for that direction. On a superlattice under 10 Å across, a low mode with * can be off by half or more, as one was in our test of HfVGe.", "Wavevectors q are in the reciprocal axes of the conventional cell.", "The values leave out spin–orbit coupling.", "The remaining notes are on the crystal's structure and ground state.", "The gap in r²SCAN is typically 20 to 30% too narrow, by our tests."], "structure": {"cell": {"a": 3.709, "b": 10.743, "c": 11.309}, "sites": [["Na", "4a", 0, 0.0619, 0], ["Na", "4a", 0, 0.3255, 0.2285], ["Pt", "4a", 0, 0.3632, 0.8819], ["Se", "4a", 0, 0.051, 0.2609], ["Se", "4a", 0, 0.2225, 0.5029]], "relaxed_in": "r²SCAN", "starting_structure": "a calculated one from the Materials Project"}, "values": {"has_imaginary_modes": false, "highest_frequency_cm-1": 237, "optical_frequencies_at_gamma_cm-1": [22, 36, 54, 63, 78, 88, 91, 97, 102, 111, 111, 120, 134, 151, 156, 163, 169, 182, 182, 190, 195, 213, 216, 217, 218, 220, 227], "highest_longitudinal_frequency_at_gamma_cm-1": 234, "frequencies_at_zone_boundary_cm-1": {"q = (0, 0, 1/2)": [15, 15, 23, 23, 39, 39, 70, 70, 89, 89, 111, 111, 112, 112, 131, 131, 156, 156, 165, 165, 182, 182, 194, 194, 216, 216, 218, 218, 227, 227], "q = (1, 0, 0)": [30, 33, 37, 42, 61, 65, 76, 81, 86, 86, 95, 98, 107, 108, 133, 137, 147, 152, 168, 179, 180, 183, 206, 209, 211, 216, 217, 221, 223, 223], "q = (1, 0, 1/2)": [34, 34, 37, 37, 65, 65, 74, 74, 86, 86, 103, 103, 107, 107, 130, 130, 153, 153, 174, 174, 182, 182, 207, 207, 214, 214, 219, 219, 222, 222], "q = (1/2, 1/2, 0)": [69, 71, 75, 76, 80, 80, 90, 98, 104, 105, 128, 129, 140, 141, 146, 151, 154, 156, 160, 164, 174, 177, 186, 188, 206, 208, 209, 216, 220, 223], "q = (1/2, 1/2, 1/2)": [69, 69, 76, 76, 81, 81, 94, 94, 105, 105, 127, 127, 141, 141, 147, 147, 156, 156, 162, 162, 176, 176, 187, 187, 207, 207, 213, 213, 222, 222]}, "dispersion_cm-1": {"(ζ, 0, 0)": {"ζ = 0": [0, 0, 0, 22, 36, 54, 63, 78, 88, 97, 100, 102, 111, 120, 122, 134, 151, 156, 163, 169, 182, 182, 190, 195, 213, 216, 218, 221, 227, 234], "ζ = 1/2*": [68, 69, 74, 75, 79, 85, 92, 98, 100, 109, 127, 129, 140, 143, 144, 148, 151, 157, 164, 165, 173, 177, 186, 189, 205, 205, 211, 216, 221, 223], "ζ = 1": [30, 33, 37, 42, 61, 65, 76, 81, 86, 86, 95, 98, 107, 108, 133, 137, 147, 152, 168, 179, 180, 183, 206, 209, 211, 216, 217, 221, 223, 223]}, "(0, ζ, 0)": {"ζ = 0": [0, 0, 0, 22, 36, 54, 63, 78, 88, 91, 97, 106, 111, 111, 120, 135, 151, 156, 163, 180, 182, 182, 190, 210, 213, 217, 218, 220, 227, 234], "ζ = 1/2*": [20, 25, 31, 42, 44, 48, 73, 81, 87, 88, 96, 104, 109, 110, 126, 133, 149, 155, 165, 178, 180, 183, 196, 210, 215, 217, 218, 219, 225, 229], "ζ = 1": [30, 33, 37, 42, 61, 65, 76, 81, 86, 86, 95, 98, 107, 108, 133, 137, 147, 152, 168, 179, 180, 183, 206, 209, 211, 216, 217, 221, 223, 223]}, "(0, 0, ζ)": {"ζ = 0": [0, 0, 0, 22, 36, 54, 64, 78, 88, 91, 102, 111, 111, 117, 131, 134, 152, 156, 163, 169, 182, 182, 194, 195, 216, 216, 217, 218, 221, 232], "ζ = 1/4*": [8, 12, 20, 20, 33, 50, 66, 75, 89, 90, 106, 111, 111, 116, 131, 133, 154, 157, 164, 167, 182, 182, 194, 195, 216, 216, 217, 218, 223, 231], "ζ = 1/2": [15, 15, 23, 23, 39, 39, 70, 70, 89, 89, 111, 111, 112, 112, 131, 131, 156, 156, 165, 165, 182, 182, 194, 194, 216, 216, 218, 218, 227, 227]}}, "density_of_states": {"bin_width_cm-1": 20, "percent_of_modes": [0, 3, 6, 9, 12, 10, 9, 11, 10, 9, 13, 7]}, "mean_frequency_cm-1": 139, "mean_frequency_by_element_cm-1": {"Na": 139, "Pt": 115, "Se": 150}, "debye_temperature_of_the_mean_frequency_K": 266, "widest_gap_cm-1": 0, "zero_point_energy_meV_per_atom": 25.8, "vibrational_free_energy_meV_per_atom": {"50 K": 25, "100 K": 20, "200 K": -3, "298 K": -38, "600 K": -187, "1000 K": -444}, "vibrational_entropy_J_per_K_mol_atoms": {"50 K": 5.1, "100 K": 14.5, "200 K": 28.8, "298 K": 38.2, "600 K": 55.2, "1000 K": 67.9}, "isochoric_heat_capacity_J_per_K_mol_atoms": {"50 K": 9.2, "100 K": 17.8, "200 K": 22.7, "298 K": 23.9, "600 K": 24.7, "1000 K": 24.8}, "isochoric_specific_heat_at_298_K_J_per_g_K": 0.299, "mean_on_site_force_constant_N_per_m": {"Na": 28, "Pt": 204, "Se": 123}, "rms_displacement_along_one_axis_at_298_K_Å": {"Na": 0.157, "Pt": 0.097, "Se": 0.108}, "rms_displacement_along_one_axis_at_0_K_Å": {"Na": 0.077, "Pt": 0.033, "Se": 0.044}, "rms_displacement_by_axis_at_298_K_Å": {"Na": {"a": 0.161, "b": 0.142, "c": 0.166}, "Pt": {"a": 0.082, "b": 0.107, "c": 0.101}, "Se": {"a": 0.096, "b": 0.121, "c": 0.106}}}, "ground_state": {"method": "r²SCAN", "program": "dft", "energy_above_hull_meV_per_atom": 0, "magnetic_order": "none"}, "notes_on_the_results": {"notes": ["The zone's boundary is listed only where a wave doubles the cell. The softest mode there has 50% of its kinetic energy on Pt and 40% on Se, and moves the atoms mostly along a.", "The spectrum has no gap wider than 6 cm⁻¹.", "The remaining notes are on the crystal's structure and ground state.", "An estimate puts this formula's other structure higher. It rests on a stored DFT result in the DFT code's r²SCAN+rVV10, shifted by a fit to the scale of the DFT code's r²SCAN. Only the shift depends on a structure that a learned potential relaxed."]}, "run_times": {"this_property": ["r²SCAN single point, 21 runs (10 atoms, 96 k-points): 26 s to 1.9 min each on 4 vCPUs (Intel Xeon), summing to 23 min.", "r²SCAN single point, 60 runs (20 atoms, 48 k-points): 18 s to 2.5 min each on 16 vCPUs (Intel Xeon), summing to 35 min.", "r²SCAN DFPT permittivity and Born charges with their ground state (10 atoms, 80 k-points, 448-point k-mesh for the field's response in a reduced basis): 3.7 min on 16 vCPUs (Intel Xeon).", "phonopy, phonon spectrum and thermal properties from given force constants (10 atoms): 3 s on 4 vCPUs (AMD EPYC).", "phonopy, phonon density of states from given force constants (10 atoms): 2 s on 4 vCPUs (AMD EPYC).", "phonopy, phonon dispersion from given force constants (10 atoms): 1 s on 4 vCPUs (AMD EPYC).", "Together these used 12 vCPU-hours."]}}